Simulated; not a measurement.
{"formula": "Sr3Ca5Te8", "space_group": "R-3m", "property": "orbital make-up of the electronic states", "method": {"name": "r²SCAN+rVV10, with Löwdin's projections of the states", "program": "our DFT code", "known_error": "In our tests on 61 crystals, our DFT code and VASP agreed within 0.05 eV on a centre and 1 point on a share nine times in ten, but another choice of orbitals often changes a share by 10 to 60% of itself, and typically moves a centre by 0.1 eV, or by 0.3 for an early metal's d and 0.7 for a metal's p."}, "notes": ["Our DFT code projects the states on free atoms' orbitals, made orthogonal by Löwdin's method, and our own script averages over energy, so counts and shares are approximate.", "A shell's centre is the mean energy of the middle 80% of its filled states, over all its element's atoms, and its marks are the means around their 10% and 90% points. Its count includes its share of the bonds, so a formally empty shell has one too.", "Energies are from the valence-band top, and states are counted down to −17 eV. A shell may have gaps between its marks, so its centre is a mean and needn't be a level. Weight in a distant band can pull a mark far out, and the centre too.", "The shares of the highest filled and the lowest empty state are means over any states that are degenerate with them. Those within 0.3 eV can differ, since a flatter band nearby can outweigh that state.", "The rest of the states lies in shells that aren't named, such as most elements' outer s, or in no orbital, as between the atoms. Most metals' empty p shells aren't projected on, so their neighbours' counts and shares take in part of that weight.", "The empty d shells of Sr and Ca are projected on for the shares, and not for the counts.", "The d shells of Sr and Ca are wide enough to take in part of the neighbours' states, so their weight in the filled states can be too high.", "These states are calculated without spin–orbit coupling, which would split Te 5p.", "The remaining notes are on the crystal's structure and ground state.", "The gap in r²SCAN+rVV10 is typically 20 to 30% too narrow, by our tests.", "With spin–orbit coupling a gap in r²SCAN+rVV10 is usually too narrow, so it needn't be nearer the real one than the gap without."], "values": {"filled_shells": {"Te 5s": {"electrons_per_atom": 1.8, "centre_eV": -9.95, "lower_mark_eV": -10.2, "upper_mark_eV": -9.8}, "Te 5p": {"electrons_per_atom": 5.4, "centre_eV": -1.52, "lower_mark_eV": -2.6, "upper_mark_eV": -0.8}}, "shares_within_0.3_eV_of_the_valence_band_top_percent": {"Te 5p": 93, "Ca 3d": 3, "Sr 4d": 2, "the rest": 1}, "shares_within_0.3_eV_of_the_conduction_band_bottom_percent": {"Ca 3d": 53, "Sr 4d": 39, "Te 5p": 2, "the rest": 6}, "shares_of_the_highest_filled_state_percent": {"Te 5p": 99, "the rest": 1}, "shares_of_the_lowest_empty_state_percent": {"Ca 3d": 53, "Sr 4d": 41, "the rest": 6}}, "structure": {"cell": {"a": 9.147, "c": 22.417}, "sites": [["Sr", "9d", 0.5, 0, 0.5], ["Ca", "3a", 0, 0, 0], ["Ca", "3b", 0, 0, 0.5], ["Ca", "9e", 0.5, 0, 0], ["Te", "6c", 0, 0, 0.2543], ["Te", "18h", 0.1638, 0.8362, 0.5862]], "relaxed_in": "r²SCAN+rVV10", "starting_structure": "a calculated one from the Alexandria database"}, "ground_state": {"method": "r²SCAN+rVV10", "program": "our DFT code", "energy_above_hull_meV_per_atom": 9, "magnetic_order": "none"}, "run_times": {"this_property": ["Our DFT code, r²SCAN+rVV10 single point with density of states, 2 runs (16 atoms, 4×4×4 k-mesh, 8×8×8 k-mesh for the density of states): 42 to 45 s each on 16 vCPUs (AMD EPYC).", "Of these, the runs added for the analysis of the shells (methods run: r²SCAN+rVV10) used 12 vCPU-minutes.", "Of these, the runs added for the analysis of the band edges (methods run: r²SCAN+rVV10) used 11 vCPU-minutes.", "A calculation may also rest on runs that weren't added for it."]}}